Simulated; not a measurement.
{"formula": "LaAg4Zn", "space_group": "F-43m", "property": "relaxed structure and formation energy", "method": {"name": "r²SCAN", "program": "dft", "known_error": "On alloys and other crystals with few anions or none in our tests, it missed measured formation enthalpies by 0.05 eV per atom and volumes by 1.5% on average. Its competing phases and elements may have used any of our builds. Put on one zero, their energies agreed within 0.13 meV per atom in nine of ten, but about one magnetic run in fifty ended in another state."}, "notes": ["A learned potential took the relaxation's first steps, and DFT finished it. No distortion of lower symmetry was looked for, except any that an order of spins or orbitals brings, so the crystal may be unstable against one.", "The hull is built from a list of measured and predicted phases of these elements, in the same method. Most of those were relaxed by a learned potential and then loosely by DFT, which in a few left the potential's cell as it was.", "In our tests the cohesive energies of 22 transition metals missed by 0.4 eV per atom on average, and a compound carries its elements' errors in proportion.", "The states at the Fermi level are averaged over about 0.1 eV.", "The formation energy is relative to double hcp La, fcc Ag and hcp Zn.", "Our list of phases has no other structure of this formula, so none was compared."], "values": {"formation_energy_eV_per_atom": -0.149, "energy_above_hull_meV_per_atom": 81, "cohesive_energy_eV_per_atom": 2.96, "band_gap_eV": 0.0, "states_at_fermi_level_per_eV_per_atom": 0.51, "unenhanced_sommerfeld_coefficient_mJ_per_K2_per_mol_of_atoms": 1.2, "density_g_per_cm3": 8.61, "volume_Å3_per_atom": 20.44, "magnetic_order": "none", "dimensions_of_bonding": 3, "is_polar": false, "nearest_neighbours_Å": {"Ag–Ag": 2.77, "Ag–Zn": 3.27, "La–Ag": 3.27}, "neighbours": {"La": "12 Ag at 3.27 Å and 4 Zn at 3.42 Å", "Ag": "6 Ag (3 at 2.77 and 3 at 2.81 Å), 3 Zn at 3.27 Å and 3 La at 3.27 Å [icosahedron]", "Zn": "12 Ag at 3.27 Å and 4 La at 3.42 Å"}, "lowest_mixture_of_other_formulas": [{"formula": "La14Ag51", "space_group": "P-6", "share_of_atoms": 0.626, "formation_energy_eV_per_atom": -0.253, "structure_is_from": "the Materials Project"}, {"formula": "LaAg8Zn4", "space_group": "I4/mmm", "share_of_atoms": 0.267, "formation_energy_eV_per_atom": -0.158, "structure_is_from": "OQMD"}, {"formula": "La2Ag2Zn15", "space_group": "R-3m", "share_of_atoms": 0.107, "formation_energy_eV_per_atom": -0.282, "structure_is_from": "Alexandria"}], "energy_above_that_mixture_meV_per_atom": 81}, "structure": {"cell": {"a": 7.887}, "sites": [["La", "4a", 0, 0, 0], ["Ag", "16e", 0.624, 0.624, 0.624], ["Zn", "4c", 0.25, 0.25, 0.25]], "relaxed_in": "r²SCAN", "before_relaxation": {"source": "a calculated one from the Alexandria database", "space_group": "F-43m", "cell": {"a": 7.956}, "sites": [["La", "4a", 0, 0, 0], ["Ag", "16e", 0.6241, 0.6241, 0.6241], ["Zn", "4c", 0.25, 0.25, 0.25]]}}, "notes_on_the_results": {"notes": ["No lower state came from starting with parallel or opposed spins."]}, "run_times": {"relaxation_and_ground_state": ["The learned potential PET-MAD, first guess at the structure, which DFT may not use (6 atoms): 13 s on 4 vCPUs (AMD EPYC).", "r²SCAN single point, 9 runs: from 4 s (6 atoms, 7×7×7 k-mesh, light settings) to 32 s (12 atoms, 216 k-points, spin-polarised, light settings) on 4 vCPUs (AMD EPYC), summing to 94 s.", "r²SCAN single point (12 atoms, 256 k-points, spin-polarised, light settings): 17 s on 16 vCPUs (Intel Xeon).", "r²SCAN relaxation (6 atoms, 7×7×7 k-mesh, 4 steps): 10 s on 4 vCPUs (AMD EPYC).", "r²SCAN single point with band energies (6 atoms, 7×7×7 k-mesh, bands at 72 k-points): 13 s on 4 vCPUs (AMD EPYC).", "Together these used 13 vCPU-minutes."]}}